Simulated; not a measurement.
{"formula": "Mg5Rh4Zn", "space_group": "P4/mmm", "property": "optical response and colour of a metal", "method": {"name": "r²SCAN", "program": "dft", "known_error": "In our tests on 21 metals, its reflectance near 633 nm missed the measured one by 4 percentage points in the median, but by 19 to 28 in copper, TiN and AuAl₂, and in an earlier test by 38 in VN."}, "notes": ["The spectrum is that of independent particles, without local fields or spin–orbit coupling. The free electrons' damping isn't calculated, but taken as 0.1 eV. The transitions between bands are smeared by 0.1 eV, and their lifetimes, which would smooth peaks and dips, are left out.", "A reflectance is a flat surface's at normal incidence, and the colour is that of its mirror reflection in daylight. They and ε are means over polarisations. The film is free-standing and has that mean ε, and the sunlight is AM1.5G. The sphere is far smaller than the wavelength, and a value for a range is a mean over photon energy.", "The lowest plasmon is taken as the first energy at which ε₁ rises through zero with an ε₂ under 2, or under 5 if that zero is sharp. The strongest peak of energy loss can lie far higher. Over 8 eV ε₁ often grazes zero, so the plasmon can be many eV wide, and another zero could have counted. Its energy hasn't been tested against measurement."], "structure": {"cell": {"a": 3.156, "c": 15.21}, "sites": [["Mg", "1a", 0, 0, 0], ["Mg", "2g", 0, 0, 0.1976], ["Mg", "2g", 0, 0, 0.3903], ["Rh", "2h", 0.5, 0.5, 0.0994], ["Rh", "2h", 0.5, 0.5, 0.3004], ["Zn", "1d", 0.5, 0.5, 0.5]], "relaxed_in": "r²SCAN", "starting_structure": "a calculated one from the Alexandria database"}, "values": {"unscreened_plasma_energy_of_free_electrons_eV": 5.63, "least_unscreened_plasma_energy_over_polarisations_eV": 5.06, "polarisation_of_plasmon_and_onset": "across c", "lowest_plasmon_eV": 14.99, "interband_onset_eV": null, "reflectance_percent": {"450 nm": 54, "550 nm": 66, "633 nm": 69, "650 nm": 69}, "permittivity_at_633_nm": {"ε1": -12, "ε2": 15}, "interband_ε2": {"0.5 eV": 77, "0.75 eV": 34, "1 eV": 25, "1.25 eV": 24, "1.5 eV": 20, "2 eV": 14, "3 eV": 8.9, "5 eV": 4.9}, "plasmonic_quality_−ε1/ε2_at_633_nm": 0.77, "colour_CIELAB": {"L*": 85, "a*": -1, "b*": 10, "C*": 10}, "sunlight_absorbed_by_an_opaque_piece_percent": 30, "daylight_through_a_10_nm_film_percent": 31, "width_of_hyperbolic_range_eV": 0.0, "absorption_of_a_small_sphere_in_water_um2_per_um3": {"400 to 700 nm": 23, "700 to 1350 nm": 4.6}, "mean_interband_ε2_from_800_to_2500_nm": 31}, "ground_state": {"method": "r²SCAN", "program": "dft", "energy_above_hull_meV_per_atom": 51, "magnetic_order": "none"}, "notes_on_the_results": {"notes": ["The free electrons' plasma energy is 5.63 eV (5.9 across c and 5.1 along c). The plasmon is given for light polarised across c, where the crystal conducts best. That polarisation's ε₁ first rises through zero at 7.28 eV, but with an ε₂ of 2.3 that is too damped to count as a plasmon. With such a loss a zero counts only if its width is under a fifth of its energy, and this one's width is 3.26 eV. The lowest zero that is sharp, or has little loss, is the plasmon at 14.99 eV.", "For light polarised across c, the ε₂ of the transitions between bands is already over 1 at 0.3 eV, the lowest energy that is looked at, so no onset is given. A clear window, in which it stays under 1 just above the plasmon, is looked for only where the plasmon lies under 5 eV.", "At 633 nm, depending on the polarisation, it reflects 66% across c and 74% along c, a contrast of 8 points.", "Between 0.5 and 5 eV, a small sphere of it in water absorbs with its most prominent peak at 4.48 eV, where its cross-section for each volume is 101 μm² per μm³ and ε is −3.1 + 3.5i for the polarisation that absorbs most. The sphere's plasmon needs ε₁ near −3.5 and a small ε₂.", "From 7.28 eV to 7.54 eV, ε₁ is negative for one polarisation and positive for another, and that is the widest of several such stretches. But to count as hyperbolic it has to be larger in size than ε₂ in both, and no such range is 0.05 eV wide. Within that stretch it comes nearest at 7.36 eV, where ε is 0.15 + 2.3i across c and −0.16 + 2.2i along c."]}, "run_times": {"this_property": ["r²SCAN single point with independent-particle optics (10 atoms, 392 k-points, 134 bands, k·p interpolation between the k-points): 91 s on 4 vCPUs (AMD EPYC)."]}}